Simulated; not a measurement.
{"formula": "Ti4Rh3Pd2", "space_group": "C2/m", "property": "optical response and colour of a metal", "method": {"name": "r²SCAN", "program": "dft", "known_error": "In our tests on 21 metals, its reflectance near 633 nm missed the measured one by 4 percentage points in the median, but by 19 to 28 in copper, TiN and AuAl₂, and in an earlier test by 38 in VN."}, "notes": ["The spectrum is that of independent particles, without local fields or spin–orbit coupling. The free electrons' damping isn't calculated, but taken as 0.1 eV. The transitions between bands are smeared by 0.1 eV, and their lifetimes, which would smooth peaks and dips, are left out.", "A reflectance is a flat surface's at normal incidence, and the colour is that of its mirror reflection in daylight. They and ε are means over polarisations. The film is free-standing and has that mean ε, and the sunlight is AM1.5G. The sphere is far smaller than the wavelength, and a value for a range is a mean over photon energy. The dip is the lowest clear local minimum from 390 to 750 nm, and its place is only rough.", "The lowest plasmon is taken as the first energy at which ε₁ rises through zero with an ε₂ under 2, or under 5 if that zero is sharp. The strongest peak of energy loss can lie far higher. Over 8 eV ε₁ often grazes zero, so the plasmon can be many eV wide, and another zero could have counted. Its energy hasn't been tested against measurement."], "structure": {"cell": {"a": 8.319, "b": 4.044, "c": 8.164, "beta": 99.72}, "sites": [["Ti", "4i", 0.0289, 0, 0.346], ["Ti", "4i", 0.3444, 0, 0.1199], ["Rh", "2a", 0, 0, 0], ["Rh", "4i", 0.3417, 0, 0.4199], ["Pd", "4i", 0.3253, 0, 0.7888]], "relaxed_in": "r²SCAN", "starting_structure": "a calculated one from the Alexandria database"}, "values": {"unscreened_plasma_energy_of_free_electrons_eV": 2.69, "least_unscreened_plasma_energy_over_polarisations_eV": 2.24, "polarisation_of_plasmon_and_onset": "in the direction in which the crystal conducts best", "lowest_plasmon_eV": 11.86, "interband_onset_eV": null, "reflectance_percent": {"450 nm": 54, "550 nm": 53, "633 nm": 52, "650 nm": 52}, "permittivity_at_633_nm": {"ε1": 7.0, "ε2": 24}, "dip_in_reflectance": {"wavelength_nm": 620, "reflectance_percent": 52}, "interband_ε2": {"0.5 eV": 88, "0.75 eV": 59, "1 eV": 41, "1.25 eV": 32, "1.5 eV": 28, "2 eV": 23, "3 eV": 24, "5 eV": 11}, "colour_CIELAB": {"L*": 78, "a*": 0, "b*": -1, "C*": 1}, "sunlight_absorbed_by_an_opaque_piece_percent": 42, "daylight_through_a_10_nm_film_percent": 18, "width_of_hyperbolic_range_eV": 0.0, "absorption_of_a_small_sphere_in_water_um2_per_um3": {"400 to 700 nm": 9.7, "700 to 1350 nm": 4.5}, "mean_interband_ε2_from_800_to_2500_nm": 47}, "ground_state": {"method": "r²SCAN", "program": "dft", "energy_above_hull_meV_per_atom": 103, "magnetic_order": "none"}, "notes_on_the_results": {"notes": ["The free electrons' plasma energy is 2.69 eV (2.9 at 15° from a, 2.8 along b and 2.2 at 25° from c). The plasmon is given for light polarised in the direction in which the crystal conducts best. That polarisation's ε₁ first rises through zero at 1.44 eV, but with an ε₂ of 22 that is too damped to count as a plasmon. The lowest zero that is sharp, or has little loss, is the plasmon at 11.86 eV.", "For light polarised in the direction in which the crystal conducts best, the ε₂ of the transitions between bands is already over 1 at 0.3 eV, the lowest energy that is looked at, so no onset is given. A clear window, in which it stays under 1 just above the plasmon, is looked for only where the plasmon lies under 5 eV.", "At 633 nm, depending on the polarisation, the reflectance runs from 48 to 55%, a contrast of 7 points.", "The absorption of a small sphere of it in water has no strong, clear peak between 0.5 and 5 eV, but rises to 44 μm² per μm³ by 5 eV. The sphere's plasmon needs ε₁ near −3.5 and a small ε₂.", "From 0.3 eV, the lowest energy that is looked at, to 1.50 eV, ε₁ is negative for one polarisation and positive for another, and that is the widest of several such stretches. But to count as hyperbolic it has to be larger in size than ε₂ in both, and no such range is 0.05 eV wide. Within that stretch it comes nearest at 1.02 eV, where ε is −14 + 43i at 33° from c and 12 + 38i along b."]}, "run_times": {"this_property": ["r²SCAN single point with independent-particle optics (9 atoms, 484 k-points, 155 bands, k·p interpolation between the k-points): 5.8 min on 4 vCPUs (Intel Xeon)."]}}